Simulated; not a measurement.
{"formula": "Pm2Br5", "space_group": "P2_1/m", "property": "magnetic ground state among collinear orders", "method": {"name": "r²SCAN+rVV10", "program": "our DFT code", "known_error": "On insulators without a U in our tests, it told rightly whether a magnet has a net moment or is an antiferromagnet in 124 of 135, missed measured ordered moments by 0.4 μB on average, and gave an order to 9 of 22 that really have none. Its competing phases and elements may have used any of our builds. Put on one zero, their energies agreed within 0.13 meV per atom in nine of ten, but about one magnetic run in fifty ended in another state."}, "notes": ["The moments are spins alone, and a site's is that within a sphere whose radius is about 0.4 of its atom's shortest bond.", "A label such as Pm1 counts that element's sites, in the structure's order.", "Pm is calculated as trivalent, with its 4f electrons held in the core, so their moment and levels are left out. Its PAW file is pslibrary's, regenerated with an added f projector that was set by agreement with VASP.", "Going by its neighbours Nd and Sm, Pm is probably divalent in salts such as its diiodide, but is held trivalent here. This crystal's salt-forming anions can't take three electrons from each Pm, so it may really hold Pm²⁺, with another gap, volume and energy, or lie above a mixture that does."], "caution": "Some of these results are doubtful; see the notes after them.", "structure": {"cell": {"a": 7.821, "b": 4.089, "c": 13.214, "beta": 90.51}, "sites": [["Pm", "2e", 0.0785, 0.25, 0.341], ["Pm", "2e", 0.583, 0.25, 0.8407], ["Br", "2e", 0.147, 0.25, 0.1189], ["Br", "2e", 0.1634, 0.25, 0.7265], ["Br", "2e", 0.4548, 0.25, 0.3209], ["Br", "2e", 0.648, 0.25, 0.0711], ["Br", "2e", 0.8078, 0.25, 0.5099]], "relaxed_in": "r²SCAN+rVV10", "starting_structure": "a guess, made by putting other elements into another crystal's structure, and relaxing or resizing it with learned potentials"}, "values": {"magnetic_order_without_4f_moments": "antiferromagnetic", "kind_of_order_is_decided_in_this_method": false, "net_moment_without_4f_moments_μB_per_formula_unit": 0.0, "site_moments_without_4f_moments_μB": {"Pm1": [0.18, -0.18], "Pm2": [0.15, -0.15]}, "list_of_orders": [{"order": "the ground state's order (spins opposed in none of the Pm1–Pm1 pairs at 4.84 Å, all of the Pm2–Pm2 pairs at 4.87 Å and all of the Pm1–Pm2 pairs at 6.04 Å)", "energy_meV_per_magnetic_atom": -0.9}, {"order": "spins opposed in none of the Pm1–Pm1 pairs at 4.84 Å, none of the Pm2–Pm2 pairs at 4.87 Å and all of the Pm1–Pm2 pairs at 6.04 Å", "energy_meV_per_magnetic_atom": -0.8}, {"order": "spins opposed in all of the Pm1–Pm1 pairs at 4.84 Å, all of the Pm2–Pm2 pairs at 4.87 Å and all of the Pm1–Pm2 pairs at 6.04 Å", "energy_meV_per_magnetic_atom": -0.7}, {"order": "parallel spins", "energy_meV_per_magnetic_atom": 0}]}, "ground_state": {"method": "r²SCAN+rVV10", "program": "our DFT code", "energy_above_hull_meV_per_atom": 0}, "notes_on_the_results": {"notes": ["By their coarse meshes of k-points, the list's energies can be several meV off.", "Its only moments lie outside the 4f shells of Pm. The real crystal's order would be set by the 4f moments, which are left out.", "The magnetic order is undecided, since the lowest states are too close to rank with confidence. One of them has a net moment of 1.0 μB per formula unit, and the values are for another. Spins are parallel out to 4.84 Å, and opposed in all of the Pm2–Pm2 pairs at 4.87 Å and in all of the Pm1–Pm2 pairs at 6.04 Å. The spins form (102) layers 2.5 Å apart, two up and two down.", "This is the lowest state found from 19 collinear starts. The list's distances and energies, per Pm, are from rougher runs with fewer k-points, on the structure relaxed from parallel spins. With the full k-points, and relaxed only where that promised a gain, this state lies 0.9 meV per Pm below parallel spins. Relaxing this order promised next to no gain, so its structure is the one to which the parallel start relaxed. The gap depends on the order: in r²SCAN+rVV10 and on the same k-points, another state, with a net moment of 1.0 μB per formula unit, has a gap that is 0.23 eV narrower. The list leaves out further states, from −0.7 up."]}}